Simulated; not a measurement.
{"formula": "BaAl2Se2S2", "space_group": "Cccm", "property": "refractive index and optical absorption", "method": {"name": "r²SCAN+rVV10 by independent particles, moved to HSE06's gap, without excitons, local fields, phonons or spin–orbit coupling", "program": "dft", "known_error": "In our tests on 54 crystals with direct gaps over 1.2 eV, it missed the refractive index measured below the gap by 3% on average, while Abbe numbers were about a quarter too high, and absorption near the edge was often only half the measured."}, "notes": ["The remaining notes are on the crystal's structure and ground state.", "The gap in r²SCAN+rVV10 is typically 20 to 30% too narrow, by our tests."], "structure": {"cell": {"a": 6.068, "b": 11.181, "c": 11.15}, "sites": [["Ba", "4a", 0, 0, 0.25], ["Al", "8l", 0.0075, 0.2589, 0], ["Se", "8k", 0.25, 0.25, 0.3374], ["S", "8l", 0.235, 0.0963, 0]], "relaxed_in": "r²SCAN+rVV10", "starting_structure": "a calculated one, made by putting other elements into a structure from the Materials Project or the Crystallography Open Database and relaxing it with the learned potential PET-OMat"}, "values": {"refractive_index_at_long_wavelengths": 2.13, "electronic_permittivity": 4.53, "refractive_index_at_589_nm": 2.2, "refractive_index_at_589_nm_by_polarisation": {"along a": 2.24, "along b": 2.15, "along c": 2.21}, "birefringence_at_long_wavelengths": 0.079, "birefringence_at_589_nm": 0.09, "abbe_number": 23, "onset_of_direct_absorption_at_1_per_μm_eV": 4.67, "onset_above_band_gap_eV": 0.34, "onset_of_direct_absorption_at_10_per_μm_eV": 5.29, "direct_absorption_at_589_nm_per_μm": 0, "efficiency_of_an_ideal_solar_cell_0.5_μm_thick_by_direct_absorption_percent": 0.0}, "ground_state": {"method": "r²SCAN+rVV10", "program": "dft", "energy_above_hull_meV_per_atom": 7, "magnetic_order": "none"}, "notes_on_the_results": {"notes": ["Every transition is moved up by 0.69 eV, which makes the least direct gap 4.33 eV, as in HSE06. That is also its band gap.", "The transition across r²SCAN+rVV10's least direct gap, at Γ, is forbidden or nearly so: its Kane energy 2|p|²/m is under 0.01 eV. The first transition at that point whose mean Kane energy is 1 eV or more lies 0.29 eV higher.", "Direct absorption that is under 1 per μm, but can still matter in a thick piece, begins at the least direct gap of 4.33 eV.", "Some polarisation reaches 1 per μm at 4.62 eV, and at 4.89 eV all of them do, a spread of 0.27 eV. By axis, it is first reached at 4.71 eV along a, 4.89 eV along b and 4.62 eV along c.", "Up to 11 eV, the mean ε₂, smoothed by 0.1 eV, has a peak of 10 at 6.9 eV.", "The onsets share the error of HSE06's gap. In our tests on crystals other than halides to which it gave 4 to 6 eV, HSE06 missed 14 measured band gaps by 0.4 eV on average, nearly always too narrow, and 28 edges of absorption by as much, either way."]}, "run_times": {"this_property": ["HSE06 single point with band energies (14 atoms, 18 k-points, bands at 6 k-points): 12 s on 16 vCPUs (AMD EPYC).", "r²SCAN+rVV10 single point with independent-particle optics, 2 runs (14 atoms, 48 k-points): 39 s (1 k-point for the optics, 44 empty bands) and 8.8 min (78 empty bands, k·p interpolation between the k-points) on 4 vCPUs (AMD EPYC).", "Together these used 41 vCPU-minutes."]}}